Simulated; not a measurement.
{"formula": "MnSn4Se5", "space_group": "I4", "property": "Bader charges", "method": {"name": "r²SCAN+rVV10, with Bader's analysis of the density", "program": "our DFT code", "known_error": "In our tests on over 100 crystals, our DFT code's and VASP's mean charges of an element differed by 0.01 e in the median, and by about 0.3 e at most, in perchlorates, where our DFT code's match a calculation with all the electrons."}, "notes": ["A Bader charge is not an oxidation state: in a salt it's usually smaller, and in an alloy it also counts how the atoms share the space.", "Our own script averages the atoms' charges, and gives any maximum of the density on a bond between two like atoms of a non-metal or metalloid to those atoms.", "The values leave out spin–orbit coupling.", "The remaining notes are on the crystal's structure and ground state.", "A non-collinear magnetic order, of which none was calculated, may be lower.", "Without a U, the gap in r²SCAN+rVV10 of a compound with moments on an open d shell can be several times too narrow.", "r²SCAN+rVV10 can choose the wrong magnetic order, or give one to a crystal that really has none."], "structure": {"cell": {"a": 9.305, "c": 5.984}, "sites": [["Mn", "2a", 0, 0, 0], ["Sn", "8c", 0.1046, 0.2964, 0.5207], ["Se", "2a", 0, 0, 0.5521], ["Se", "8c", 0.098, 0.2738, 0.0426]], "relaxed_in": "r²SCAN+rVV10", "starting_structure": "a calculated one from the Alexandria database"}, "values": {"mean_charges_e": {"Mn": 1.15, "Sn": 0.92, "Se": -0.97}, "mean_basin_volumes_Å3": {"Mn": 13.8, "Sn": 23.8, "Se": 30.0}}, "ground_state": {"method": "r²SCAN+rVV10", "program": "our DFT code", "energy_above_hull_meV_per_atom": 63, "magnetic_order": "antiferromagnetic"}, "run_times": {"this_property": ["Our DFT code, r²SCAN+rVV10 single point with Bader charges (20 atoms, 96 k-points, spin-polarised): 2.6 min on 16 vCPUs (AMD EPYC)."]}}